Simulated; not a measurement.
{"subject": "A step of wet etching: the Si–Cl bond of SiCl₂(OH)–Cl, attacked in water by water, with 3 further water molecules", "context": "The molecule can be a dissolved product of etching. The etchant is met in rinses and every aqueous bath. Clusters and etchants are crossed systematically, so this needn't be a workable etch, and one step's rate isn't a film's etch rate.", "cluster_smiles": "O[Si:1](Cl)(Cl)[Cl:2]", "etchant_smiles": "[OH2:3]", "numbered_atoms": "1 is the centre, 2 leaves it, and 3 or an atom like it attacks. Protons on N, O, S and halogens are free to move, so the names are of the starting forms.", "total_charge": 0, "method": {"search": "A learned potential (OrbMol-v2), with a correction for the solvent that we fitted to DFT, searched at random for the complexes, intermediates and saddles, with protons passing directly or by way of the other molecules. It kept only paths on which the named etchant breaks the named bond, though a water may bind the centre too, and which leave the cluster's other bonds whole. So an attack by another of the molecules, on another bond or on a capping group may be faster. Most of that search ran on a quicker network that we taught to copy the potential, which then refined the lowest. All structures are closed shells, so no path by way of radicals, or of the solid's own electrons and holes, was searched.", "structures_and_vibrations": "B3LYP-D4 in PySCF, in a C-PCM continuum of water with SMD's radii (but at least 2 Å for metals), then converged the lowest candidates, followed each saddle downhill to both its ends by relaxations in short steps, and gave the vibrations, by differences of its forces. Its basis is def2-SVP on H to F, and def2-TZVP on heavier atoms without the main groups' f functions, with diffuse functions on N, chalcogens and halogens. Every structure, vibration and energy here is from DFT or beyond. ", "energies": "Final energies are single points by PySCF, in the def2-TZVPD basis with density fitting, in SMD's continuum of water at 25 °C, with SMD18's radii for Br and I and at least 2 Å for each metal. Elements past Kr have def2's scalar-relativistic core potentials, and there is no other relativity, no spin–orbit coupling and no counterpoise correction. The second continuum is C-PCM, with 1.2 times the van der Waals radii (1.32 Å for H, and at least 2.4 Å for metals) and no surface tensions. The values in a vacuum are on the same structures. There most ions with two or more negative charges don't bind their last electrons, which only the basis holds in. CCSD(T) is a composite estimate of its basis limit in a vacuum, with ωB97M-V's solvation energy added: Hartree–Fock in quadruple zeta, MP2's correlation extrapolated from triple and quadruple zeta (both by PySCF), and Psi4's DLPNO-CCSD(T) less its local MP2 in triple zeta, with its normal cut-offs, but for a tight one on pairs and looser ones on triples. The bases are jun-cc-pV(n+d)Z for H, B to F and Al to Cl, cc-pwCVnZ for the d block, and aug-cc-pwCVnZ less its highest diffuse shell for the heavier p block, with core potentials from Cu on. The d block's outer cores and the heavier p block's d shells are correlated, and other cores are frozen. On 14 small reactions of ours, the local approximation was 0.014 eV (0.6% of their mean size) from canonical CCSD(T) on average, and at most 0.04 eV (3%), and bound every complex a little too weakly.", "charges_and_bond_orders": "Charges, Wiberg's bond orders (both in intrinsic atomic orbitals) and frontier levels are ωB97M-V's in SMD. Atoms are numbered by their lines in that point's own structure, and angles are in degrees.", "free_energies": "A free energy adds to each method's energy the zero-point and thermal terms of a rigid rotor and harmonic oscillator, with Grimme's free-rotor entropy for soft modes, at 1 mol/L. Each state is the lowest arrangement that was found for it, with no symmetry number or entropy of conformers, so values are for one bond. Changes of conformer and of hydrogen bonds, the moves of protons away from an intermediate's centre or within the reactants' and products' complexes, and a metal's uptake of water are all taken to be fast.", "barriers_and_rates": "The barrier is the largest rise in free energy along the path, from the separate reactants, their complex, or any intermediate that is reached before that rise's top. B3LYP-D4, with estimated thermal terms, judges which minima off the path are so reached. But where such a minimum seemed deep enough to raise the barrier, and its way in lay within about 30 kJ/mol of that top, ωB97M-V at 25 °C settles it for all methods. Every method's barrier is along the path that is lowest by ωB97M-V, which needn't be its own lowest. Rates are Eyring's, with no tunnelling or recrossing. The continuum is that of pure water at 25 °C at every temperature, which is a rough stand-in for a hot or concentrated bath, and its own entropy is counted in the energy. Bringing molecules together costs a gas's entropy here, so a barrier from the separate reactants probably grows too fast with temperature, by roughly 15 kJ/mol in 100 K, and these rates give no reliable activation energy."}, "known_errors": "These calculations missed their check against measurements, in every method. On 31 measured rates of molecules in water, ωB97M-V's barriers are 13 kJ/mol (17%) off on average, which is over a hundredfold in rate. It orders 49 of 53 clearly different pairs of molecules' rates rightly, but its differences are about as far off as the measured ones are large. Against 19 etch rates of Si, Ge and their compounds, each taken as one site's barrier, it's 27 kJ/mol (30%) off, and orders only 16 of 21 clear pairs rightly, so it doesn't predict selectivities. Its 22 activation energies are 30 kJ/mol (51%) too low on average. No molecule tested an oxidation, fluoride's attack on Si, or any bond of Si or Ge but Si–O, and nothing tested HfO₂, ZrO₂, a low-k film or any III–V compound but AlN. In our own tests, three new searches in place of the one, with an earlier and less thorough way of following them up, moved 102 barriers by 4 kJ/mol (6%) on average, 13 of them by over 10, and by at most 26. Converging and vibrating the structures again in a triple-zeta basis on every atom moved 21 smaller cases' barriers by 1.2 kJ/mol (1.4%) on average, and by at most 4. The forces leave out the grid's response. Adding it, on a finer grid, moved 34 structures' free energies by 0.3 kJ/mol on average (0.4% of a typical barrier), and by at most 3.", "separate_reactants": {"about": "The zero of every level is the cluster alone at 1 mol/L, and the etchant together with its waters at 13.8 mol/L, which is pure water's 55.3 shared among such clusters, each in the continuum.", "cluster": {"centre": "Si2", "centre's_charge": 1.42, "centre's_neighbours": [{"atoms": "Si2–Cl5", "group": "Cl, which leaves", "length_ang": 2.039, "bond_order": 0.89, "charge": -0.32, "hydrogen_bonds_accepted": 0}, {"atoms": "Si2–O1", "group": "OH", "length_ang": 1.613, "bond_order": 0.78, "charge": -0.89, "hydrogen_bonds_accepted": 0, "angle_from_the_leaving_atom": 106}, {"atoms": "Si2–Cl3", "group": "Cl", "length_ang": 2.047, "bond_order": 0.88, "charge": -0.33, "hydrogen_bonds_accepted": 0, "angle_from_the_leaving_atom": 109}, {"atoms": "Si2–Cl4", "group": "Cl", "length_ang": 2.047, "bond_order": 0.88, "charge": -0.33, "hydrogen_bonds_accepted": 0, "angle_from_the_leaving_atom": 109}], "highest_filled_eV": -11.583, "lowest_empty_eV": 0.456}, "etchant_with_its_waters": {"molecules": "4 H₂O", "highest_filled_eV": -11.552}}, "mechanism": "associative: the centre takes a new group, and the bond breaks afterwards", "lowest_path_found": [{"point": "the reactants' complex", "molecules": "SiHOCl₃ + 4 H₂O", "free_energy_at_25_C_kJ_per_mol": {"ωB97M-V": 9.2, "PBE0-D3(BJ)": 3.0, "r²SCAN-D4": 2.6, "LC-ωPBE-D3(BJ)": 7.1, "CCSD(T)": 11.2, "ωB97M-V in C-PCM": 9.0}, "energy_without_thermal_terms_by_ωB97M-V_kJ_per_mol": -31.6, "centre": "Si2", "centre's_charge": 1.41, "centre's_neighbours": [{"atoms": "Si2–Cl5", "group": "Cl, which leaves", "length_ang": 2.047, "bond_order": 0.88, "charge": -0.33, "hydrogen_bonds_accepted": 0}, {"atoms": "Si2–O1", "group": "OH", "length_ang": 1.599, "bond_order": 0.82, "charge": -0.91, "hydrogen_bonds_accepted": 1, "angle_from_the_leaving_atom": 108}, {"atoms": "Si2–Cl3", "group": "Cl", "length_ang": 2.054, "bond_order": 0.87, "charge": -0.33, "hydrogen_bonds_accepted": 0, "angle_from_the_leaving_atom": 108}, {"atoms": "Si2–Cl4", "group": "Cl", "length_ang": 2.053, "bond_order": 0.86, "charge": -0.34, "hydrogen_bonds_accepted": 0, "angle_from_the_leaving_atom": 109}], "imaginary_modes_counted_as_real_per_cm": ["3i"]}, {"point": "saddle 1", "what": "Between the two ends of its descents, Si2–O6 forms.", "unstable_mode_per_cm": "155i", "that_mode_mostly_changes": ["Si2–O6"], "free_energy_at_25_C_kJ_per_mol": {"ωB97M-V": 33.8, "PBE0-D3(BJ)": 39.1, "r²SCAN-D4": 34.9, "LC-ωPBE-D3(BJ)": 40.0, "CCSD(T)": 39.2, "ωB97M-V in C-PCM": 35.6}, "energy_without_thermal_terms_by_ωB97M-V_kJ_per_mol": -16.7, "centre": "Si2", "centre's_charge": 1.4, "centre's_neighbours": [{"atoms": "Si2–Cl5", "group": "Cl, which leaves", "length_ang": 2.077, "bond_order": 0.83, "charge": -0.35, "hydrogen_bonds_accepted": 0}, {"atoms": "Si2–O1", "group": "OH", "length_ang": 1.607, "bond_order": 0.83, "charge": -0.91, "hydrogen_bonds_accepted": 0, "angle_from_the_leaving_atom": 120}, {"atoms": "Si2–Cl3", "group": "Cl", "length_ang": 2.131, "bond_order": 0.76, "charge": -0.42, "hydrogen_bonds_accepted": 0, "angle_from_the_leaving_atom": 98}, {"atoms": "Si2–Cl4", "group": "Cl", "length_ang": 2.077, "bond_order": 0.83, "charge": -0.35, "hydrogen_bonds_accepted": 0, "angle_from_the_leaving_atom": 115}, {"atoms": "Si2–O6", "group": "OH₂", "length_ang": 2.366, "bond_order": 0.19, "charge": -0.76, "hydrogen_bonds_accepted": 0, "angle_from_the_leaving_atom": 80}]}, {"point": "intermediate 1", "what": "an adduct", "molecules": "SiH₃O₂Cl₃ + 3 H₂O", "free_energy_at_25_C_kJ_per_mol": {"ωB97M-V": 18.7, "PBE0-D3(BJ)": 18.2, "r²SCAN-D4": 14.6, "LC-ωPBE-D3(BJ)": 20.2, "CCSD(T)": 23.8, "ωB97M-V in C-PCM": 19.0}, "energy_without_thermal_terms_by_ωB97M-V_kJ_per_mol": -34.2, "centre": "Si2", "centre's_charge": 1.44, "centre's_neighbours": [{"atoms": "Si2–Cl5", "group": "Cl, which leaves", "length_ang": 2.112, "bond_order": 0.79, "charge": -0.39, "hydrogen_bonds_accepted": 0}, {"atoms": "Si2–O1", "group": "OH", "length_ang": 1.65, "bond_order": 0.74, "charge": -0.9, "hydrogen_bonds_accepted": 0, "angle_from_the_leaving_atom": 121}, {"atoms": "Si2–Cl3", "group": "Cl", "length_ang": 2.263, "bond_order": 0.62, "charge": -0.51, "hydrogen_bonds_accepted": 0, "angle_from_the_leaving_atom": 92}, {"atoms": "Si2–Cl4", "group": "Cl", "length_ang": 2.108, "bond_order": 0.8, "charge": -0.38, "hydrogen_bonds_accepted": 0, "angle_from_the_leaving_atom": 115}, {"atoms": "Si2–O9", "group": "OH₂", "length_ang": 1.815, "bond_order": 0.46, "charge": -0.73, "hydrogen_bonds_accepted": 0, "angle_from_the_leaving_atom": 91}]}, {"point": "saddle 2", "what": "Between the two ends of its descents, H17 moves from O9 to O8.", "unstable_mode_per_cm": "292i", "that_mode_mostly_changes": ["O8–H17", "O9–H17"], "free_energy_at_25_C_kJ_per_mol": {"ωB97M-V": 15.3, "PBE0-D3(BJ)": 13.2, "r²SCAN-D4": 6.5, "LC-ωPBE-D3(BJ)": 16.6, "CCSD(T)": 22.5, "ωB97M-V in C-PCM": 17.5}, "energy_without_thermal_terms_by_ωB97M-V_kJ_per_mol": -29.5, "note": "By ωB97M-V, with the thermal terms, it lies under a neighbouring minimum, and so is no barrier from that side.", "centre": "Si2", "centre's_charge": 1.49, "centre's_neighbours": [{"atoms": "Si2–Cl5", "group": "Cl, which leaves", "length_ang": 2.305, "bond_order": 0.56, "charge": -0.55, "hydrogen_bonds_accepted": 0}, {"atoms": "Si2–O1", "group": "OH", "length_ang": 1.649, "bond_order": 0.75, "charge": -0.89, "hydrogen_bonds_accepted": 0, "angle_from_the_leaving_atom": 90}, {"atoms": "Si2–Cl3", "group": "Cl", "length_ang": 2.105, "bond_order": 0.8, "charge": -0.38, "hydrogen_bonds_accepted": 0, "angle_from_the_leaving_atom": 91}, {"atoms": "Si2–Cl4", "group": "Cl", "length_ang": 2.222, "bond_order": 0.64, "charge": -0.5, "hydrogen_bonds_accepted": 0, "angle_from_the_leaving_atom": 176}, {"atoms": "Si2–O9", "group": "OH₂", "length_ang": 1.69, "bond_order": 0.62, "charge": -0.76, "hydrogen_bonds_accepted": 0, "angle_from_the_leaving_atom": 87}], "other_changing_bonds": [{"atoms": "O8–H17", "length_ang": 1.296, "bond_order": 0.34}, {"atoms": "O9–H17", "length_ang": 1.134, "bond_order": 0.48}]}, {"point": "intermediate 2", "what": "an adduct", "molecules": "SiH₂O₂Cl₃⁻ + H₃O⁺ + 2 H₂O", "free_energy_at_25_C_kJ_per_mol": {"ωB97M-V": 4.7, "PBE0-D3(BJ)": 4.1, "r²SCAN-D4": 0.0, "LC-ωPBE-D3(BJ)": 8.1, "CCSD(T)": 13.9, "ωB97M-V in C-PCM": 9.2}, "energy_without_thermal_terms_by_ωB97M-V_kJ_per_mol": -49.3, "centre": "Si2", "centre's_charge": 1.49, "centre's_neighbours": [{"atoms": "Si2–Cl5", "group": "Cl, which leaves", "length_ang": 2.415, "bond_order": 0.48, "charge": -0.61, "hydrogen_bonds_accepted": 0}, {"atoms": "Si2–O1", "group": "OH", "length_ang": 1.67, "bond_order": 0.69, "charge": -0.86, "hydrogen_bonds_accepted": 1, "angle_from_the_leaving_atom": 87}, {"atoms": "Si2–Cl3", "group": "Cl", "length_ang": 2.094, "bond_order": 0.83, "charge": -0.36, "hydrogen_bonds_accepted": 0, "angle_from_the_leaving_atom": 89}, {"atoms": "Si2–Cl4", "group": "Cl", "length_ang": 2.189, "bond_order": 0.67, "charge": -0.48, "hydrogen_bonds_accepted": 0, "angle_from_the_leaving_atom": 177}, {"atoms": "Si2–O8", "group": "OH", "length_ang": 1.659, "bond_order": 0.72, "charge": -0.87, "hydrogen_bonds_accepted": 1, "angle_from_the_leaving_atom": 87}]}, {"point": "saddle 3", "what": "Between the two ends of its descents, Si2–Cl5 breaks.", "unstable_mode_per_cm": "82i", "that_mode_mostly_changes": ["Si2–Cl5"], "free_energy_at_25_C_kJ_per_mol": {"ωB97M-V": 5.9, "PBE0-D3(BJ)": 5.7, "r²SCAN-D4": 1.5, "LC-ωPBE-D3(BJ)": 10.0, "CCSD(T)": 15.6, "ωB97M-V in C-PCM": 10.2}, "energy_without_thermal_terms_by_ωB97M-V_kJ_per_mol": -48.1, "centre": "Si2", "centre's_charge": 1.5, "centre's_neighbours": [{"atoms": "Si2–Cl5", "group": "Cl, which leaves", "length_ang": 2.521, "bond_order": 0.4, "charge": -0.66, "hydrogen_bonds_accepted": 0}, {"atoms": "Si2–O1", "group": "OH", "length_ang": 1.664, "bond_order": 0.7, "charge": -0.86, "hydrogen_bonds_accepted": 1, "angle_from_the_leaving_atom": 84}, {"atoms": "Si2–Cl3", "group": "Cl", "length_ang": 2.083, "bond_order": 0.84, "charge": -0.35, "hydrogen_bonds_accepted": 0, "angle_from_the_leaving_atom": 88}, {"atoms": "Si2–Cl4", "group": "Cl", "length_ang": 2.159, "bond_order": 0.7, "charge": -0.46, "hydrogen_bonds_accepted": 0, "angle_from_the_leaving_atom": 176}, {"atoms": "Si2–O8", "group": "OH", "length_ang": 1.654, "bond_order": 0.73, "charge": -0.87, "hydrogen_bonds_accepted": 1, "angle_from_the_leaving_atom": 85}], "other_imaginary_modes_counted_as_real_per_cm": ["40i"]}, {"point": "the products' complex", "molecules": "SiH₂O₂Cl₂ + Cl⁻ + H₃O⁺ + 2 H₂O", "free_energy_at_25_C_kJ_per_mol": {"ωB97M-V": -32.8, "PBE0-D3(BJ)": -41.2, "r²SCAN-D4": -48.4, "LC-ωPBE-D3(BJ)": -32.9, "CCSD(T)": -24.5, "ωB97M-V in C-PCM": -27.4}, "energy_without_thermal_terms_by_ωB97M-V_kJ_per_mol": -80.6, "centre": "Si2", "centre's_charge": 1.6, "centre's_neighbours": [{"atoms": "Si2–Cl5", "group": "Cl, which leaves", "length_ang": 4.028, "bond_order": 0, "charge": -0.7, "hydrogen_bonds_accepted": 3}, {"atoms": "Si2–O1", "group": "OH", "length_ang": 1.614, "bond_order": 0.8, "charge": -0.91, "hydrogen_bonds_accepted": 0}, {"atoms": "Si2–Cl3", "group": "Cl", "length_ang": 2.062, "bond_order": 0.85, "charge": -0.36, "hydrogen_bonds_accepted": 0}, {"atoms": "Si2–Cl4", "group": "Cl", "length_ang": 2.059, "bond_order": 0.86, "charge": -0.35, "hydrogen_bonds_accepted": 0}, {"atoms": "Si2–O7", "group": "OH", "length_ang": 1.619, "bond_order": 0.77, "charge": -0.9, "hydrogen_bonds_accepted": 1}]}], "barrier": {"at_25_C_kJ_per_mol": {"ωB97M-V": 33.8, "PBE0-D3(BJ)": 39.1, "r²SCAN-D4": 34.9, "LC-ωPBE-D3(BJ)": 40.0, "CCSD(T)": 39.2, "ωB97M-V in C-PCM": 35.6}, "range_over_the_methods_kJ_per_mol": 6.2, "that_range_as_percent_of_ωB97M-V's_barrier": 18, "by_ωB97M-V_it_runs": "from the separate reactants to saddle 1", "its_parts_by_ωB97M-V_kJ_per_mol": {"energy_in_a_vacuum": 30.3, "the_continuum": -47.0, "zero_point_energy": 7.4, "thermal_enthalpy": 1.2, "minus_T_times_entropy": 41.9}, "the_same_rise_by_the_structures'_B3LYP-D4_kJ_per_mol": 39.1}, "rates": [{"celsius": 25, "barrier_by_ωB97M-V_kJ_per_mol": 33.8, "log10_of_the_rate_per_second_in_pure_water": {"ωB97M-V": 6.9, "PBE0-D3(BJ)": 5.9, "r²SCAN-D4": 6.7, "LC-ωPBE-D3(BJ)": 5.8, "CCSD(T)": 5.9, "ωB97M-V in C-PCM": 6.6}}, {"celsius": 80, "barrier_by_ωB97M-V_kJ_per_mol": 42.1, "log10_of_the_rate_per_second_in_pure_water": {"ωB97M-V": 6.6, "PBE0-D3(BJ)": 5.9, "r²SCAN-D4": 6.5, "LC-ωPBE-D3(BJ)": 5.7, "CCSD(T)": 5.8, "ωB97M-V in C-PCM": 6.4}}, {"celsius": 160, "barrier_by_ωB97M-V_kJ_per_mol": 54.2, "log10_of_the_rate_per_second_in_pure_water": {"ωB97M-V": 6.4, "PBE0-D3(BJ)": 5.8, "r²SCAN-D4": 6.3, "LC-ωPBE-D3(BJ)": 5.7, "CCSD(T)": 5.8, "ωB97M-V in C-PCM": 6.2}}], "net_reaction": {"about": "That bond's reaction with the neutral reagent, between separate molecules in the continuum with no explicit water, each at 1 mol/L but for water, which is pure. Against eight measured equilibria, ωB97M-V's net reactions are 28 kJ/mol (109%) too favourable for the four in which HF replaces a borate's OH, and 6 (47%) off on average for the rest.", "smiles": "O + O[Si](Cl)(Cl)Cl >> Cl + O[Si](O)(Cl)Cl", "free_energy_at_25_C_kJ_per_mol": {"ωB97M-V": -23.2, "PBE0-D3(BJ)": -18.4, "r²SCAN-D4": -24.6, "LC-ωPBE-D3(BJ)": -21.6, "CCSD(T)": -22.0, "ωB97M-V in C-PCM": -29.3}, "energy_without_thermal_terms_by_ωB97M-V_kJ_per_mol": -10.7}, "other_saddles_or_held_points": {"about": "These are the structures' own B3LYP-D4 energies, with no thermal terms, above the reactants' complex. None is on the paths above.", "list": [{"between": ["the reactants' complex", "intermediate 2"], "is_a_saddle": true, "energy_kJ_per_mol": 46.9, "changing_bonds_ang": ["Si–O 2.32"]}]}, "starts_in_the_search": 9906, "series": ["Si–Cl, with OH or Cl on the centre, in which what changes is the number of Cl groups on the centre", "SiCl₂(OH)–Cl with each etchant"], "structures_ang": {"the separate cluster": ["O 0.202 0.997 -0.883", "Si 0.105 -0.206 0.188", "Cl -0.834 -1.850 -0.591", "Cl -0.903 0.353 1.880", "Cl 2.024 -0.693 0.677", "H -0.593 1.399 -1.270"], "the reactants' complex": ["O -0.171 -1.647 0.050", "Si 0.948 -1.992 -1.039", "Cl 0.277 -3.343 -2.434", "Cl 1.570 -0.321 -2.056", "Cl 2.558 -2.806 -0.071", "O -2.207 -0.259 -0.504", "O 0.969 2.148 0.947", "O -1.140 2.182 -0.781", "O 0.513 -0.163 2.356", "H -1.023 -1.104 -0.199", "H -2.609 -0.513 -1.349", "H -1.866 0.671 -0.633", "H 1.808 2.048 0.474", "H 0.871 1.317 1.476", "H -0.368 2.206 -0.157", "H -1.717 2.908 -0.501", "H 0.296 -0.785 1.631", "H 1.291 -0.545 2.790"], "saddle 1": ["O 0.283 1.470 1.208", "Si 0.664 2.198 -0.173", "Cl 1.119 4.121 0.623", "Cl 2.497 1.803 -1.067", "Cl -0.843 2.765 -1.485", "O 0.188 0.108 -1.177", "O 1.632 -1.910 0.110", "O -0.512 -0.990 1.673", "O -2.365 -0.743 -0.424", "H -0.015 0.513 1.316", "H 0.746 -0.608 -0.800", "H -0.738 -0.175 -1.000", "H 2.524 -1.687 0.422", "H 1.717 -2.785 -0.300", "H -1.261 -1.057 1.042", "H 0.213 -1.491 1.242", "H -2.799 -1.471 -0.895", "H -3.050 -0.063 -0.317"], "intermediate 1": ["O 2.185 1.894 0.502", "Si 0.554 2.108 0.632", "Cl 0.783 4.346 0.396", "Cl -0.481 2.357 2.451", "Cl -0.685 1.993 -1.075", "O -1.754 -0.977 1.092", "O 1.417 -1.300 -0.859", "O -1.057 -2.520 -1.102", "O 0.453 0.313 0.878", "H 2.689 2.704 0.331", "H -2.553 -0.456 0.915", "H -1.643 -1.565 0.308", "H 0.586 -1.791 -1.069", "H 1.685 -0.874 -1.688", "H -1.084 -3.484 -0.991", "H -1.548 -2.348 -1.922", "H 0.918 -0.277 0.176", "H -0.464 -0.122 1.023"], "saddle 2": ["O -1.209 0.963 -3.306", "Si -0.328 1.294 -1.952", "Cl 0.832 3.047 -1.842", "Cl -2.099 2.284 -1.048", "Cl 1.457 0.138 -2.843", "O 0.486 -1.458 2.640", "O -1.483 0.175 1.566", "O 1.306 -1.482 0.071", "O -0.229 0.256 -0.622", "H -0.714 0.479 -3.987", "H 0.221 -2.306 3.034", "H 1.092 -1.056 3.285", "H -1.561 1.014 2.047", "H -0.842 -0.371 2.080", "H 1.107 -1.537 1.046", "H 2.244 -1.241 -0.007", "H 0.545 -0.538 -0.387", "H -0.825 0.337 0.227"], "intermediate 2": ["O 0.101 0.373 -1.657", "Si 1.681 0.112 -1.186", "Cl 3.026 -0.708 -2.567", "Cl 1.152 -1.820 -0.304", "Cl 2.163 2.301 -2.085", "O -1.661 0.413 0.350", "O -2.670 -1.908 0.732", "O 2.237 0.675 0.272", "O 0.102 0.911 2.127", "H -0.015 1.206 -2.148", "H -1.083 0.367 -0.469", "H -2.074 -0.519 0.491", "H -3.527 -2.026 0.289", "H 0.931 0.793 1.611", "H 2.601 1.575 0.220", "H -2.095 -2.596 0.356", "H -1.011 0.605 1.134", "H 0.142 0.246 2.834"], "saddle 3": ["O 0.116 0.339 -1.661", "Si 1.682 0.060 -1.172", "Cl 3.042 -0.657 -2.578", "Cl 1.199 -1.858 -0.306", "Cl 2.108 2.375 -2.075", "O -1.655 0.417 0.351", "O -2.740 -1.867 0.736", "O 2.245 0.675 0.256", "O 0.111 0.891 2.132", "H 0.025 1.183 -2.139", "H -1.081 0.358 -0.467", "H -2.090 -0.506 0.495", "H -3.507 -2.012 0.157", "H 0.943 0.791 1.618", "H 2.572 1.588 0.168", "H -2.124 -2.588 0.524", "H -1.000 0.598 1.134", "H 0.155 0.214 2.826"], "the products' complex": ["O 0.884 -0.302 -2.214", "Si 1.056 -1.444 -1.087", "Cl 2.808 -1.204 -0.025", "Cl 1.214 -3.235 -2.091", "Cl -0.578 2.230 -1.319", "O 0.705 2.040 1.378", "O -0.138 -1.491 0.005", "O -2.360 -0.284 -0.552", "O 0.140 -0.133 2.352", "H 0.458 0.564 -1.966", "H 1.672 2.071 1.256", "H 0.285 2.113 0.457", "H 0.439 1.063 1.826", "H -1.048 -1.108 -0.245", "H -1.989 0.581 -0.840", "H -2.844 -0.622 -1.323", "H 0.013 -0.738 1.578", "H -0.716 -0.100 2.812"]}, "run_times": ["search by a learned potential (OrbMol-v2) plus a model of solvation, 2 runs (12 to 18 atoms): 287 to 899 s each on 16 vCPUs (AMD EPYC, Intel Xeon).", "convergence of saddles, with the descents to their ends, by B3LYP-D4 in C-PCM water, in PySCF, 4 runs (18 atoms): 347 to 572 s each on 8 vCPUs (AMD EPYC).", "relaxation of the lowest candidates by B3LYP-D4 in C-PCM water, in PySCF, 5 runs (18 atoms): 64 to 383 s each on 8 vCPUs (AMD EPYC, Intel Xeon).", "vibrations by B3LYP-D4 in C-PCM water, in PySCF, 7 runs (18 atoms): 263 to 384 s each on 16 vCPUs (AMD EPYC).", "def2-TZVPD single points in PySCF, in four functionals in SMD water, and in ωB97M-V also in C-PCM and a vacuum, 13 runs (2 to 18 atoms): 9 to 419 s each on 4 vCPUs (AMD EPYC, Intel Xeon).", "search by a learned potential (OrbMol-v2) plus a model of solvation, 4 runs (2 to 7 atoms): 9 to 97 s each on 4 vCPUs (AMD EPYC).", "relaxation of the lowest candidates by B3LYP-D4 in C-PCM water, in PySCF, 5 runs (2 to 12 atoms): 16 to 133 s each on 4 vCPUs (AMD EPYC).", "vibrations by B3LYP-D4 in C-PCM water, in PySCF, 5 runs (2 to 12 atoms): 7 to 235 s each on 4 vCPUs (AMD EPYC, Intel Xeon)."]}